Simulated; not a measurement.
{"compound": "Zn(tmeda)(C4H9)2", "formula": "C14H34N2Zn", "g_per_mol": 295.8, "ligands_with_charges_guessed_from_their_bond_lengths": {"tmeda": "CN(C)CCN(C)C, bound by 2 N", "C4H9": "C[CH-]CC, bound by 1 C"}, "crystal": "The start is a measured structure (at 100 K, Lennartson et al., 2010, doi:10.1021/om9007828; COD 4067294). As it's used here, it's in C2/c and is made of molecules, with 2 C14H34N2Zn in a primitive cell.", "method": "Plane-wave PAW DFT in VASP 6.6.1, at 520 eV, without spin–orbit coupling. rev-vdW-DF2 relaxed the crystal, with its cell and in its starting symmetry unless a mode at Γ proved clearly unstable, and the free molecule. r²SCAN-D4, r²SCAN+rVV10 and, in all but the dearest crystals, PBE0-D4 are single points on those structures. The compound is taken to stay this crystal and to evaporate whole: melting, other crystal forms, the loss of a ligand and decomposition weren't calculated, so a value doesn't show that it can be sublimed. Each molecule is in a cube that keeps it over 9 Å from its images, with a dipole correction. The crystal's k-mesh is 2×2×2 for its energies, in a primitive cell of 9.1×9.5×11.8 Å, and repeats over at least 10.5 Å for its relaxation. PBE0's exact exchange is cut off at 7 Å in both phases. No larger or smaller molecule was tried in the vapour. Its vibrations weren't calculated, so it has no vapour pressure, and the crystal's stability is untested.", "known_errors": ["In a check against measurements, rev-vdW-DF2 met our marks for enthalpies and temperatures, but missed our mark for changes between like compounds. They're mostly halides, carbonyls, cyclopentadienyls and β-diketonates, with no amide or alkoxide. Some vibrations, single points and gases' shapes were redone after its first scores.", "On 69 measured crystals the enthalpy's mean error was 13% in rev-vdW-DF2, 13% in r²SCAN-D4, 19% in r²SCAN+rVV10 and 11% in PBE0-D4, with biases of +8%, +3%, +17% and +3%. Part of that is the measurements', as two of one compound differ by 13% on average, in the 39 that have several. In rev-vdW-DF2 the change between 92 like pairs was off by 14 kJ/mol (81% of its mean size), with the right sign in 40 of the 53 changes of 10 kJ/mol or more.", "On 29, the kelvins at which a measured pressure is reached were off by 8%, 12%, 8% and 12%, in that order of methods, and the pressures by a mean 1.0, 1.6, 1.0 and 1.7 powers of ten. For the 16 metal-organics, hypothetical packings included, log10 of the calculated pressure over the measured one averaged +1.2, +1.9, +0.1 and +2.4, and 9 M(acac)3's entropies of sublimation were 12 to 20% too high, which r²SCAN+rVV10's high enthalpies offset.", "Hypothetical packings were off by 24% in 25 enthalpies and 15% in 6 temperatures, in rev-vdW-DF2. The worst temperature, ZrBr4's, was off by -44%.", "A second DFT program, our DFT code, repeated 44 early crystals' static energies on the same structures. It differed by a mean 1.5% in r²SCAN+rVV10, but was always lower in rev-vdW-DF2: by 4 to 7% for compounds with carbon, and by up to 18% for halides.", "In small crystals, 680 eV (six tested) or finer grids (five) moved the static energies by 0.6% at most. Another 3 Å on the least vacuum and the mesh's least repeat (eleven) moved them by up to 0.3%, or 2% in SbI3. A larger cell for the vibrations moved six crystals' entropies by up to 1.6%, and their lowest optical modes by up to 7%, but in 39 whose first cell had forces of over 0.04 eV/Å it moved the entropy by up to 6%, and in 17 of those a low mode by 10 to 58%. ", "For a random 30 early molecules of over 35 atoms, a longer search of the gas's shapes, from another seed, gained at most 0.6 kJ/mol (0.3% of the static energy). "], "spin": {"net_unpaired_electrons": "0", "about": "No other spin of the crystal's own molecule was calculated."}, "sublimation": [{"change": "Zn(tmeda)(C4H9)2, crystal → Zn(tmeda)(C4H9)2, gas", "static_energy_kJ_per_mol": {"rev-vdW-DF2": 121.2, "r²SCAN-D4": 112.7, "r²SCAN+rVV10": 129.9, "PBE0-D4": 100.5, "range": "29.4 kJ/mol, 25% of their mean size"}, "enthalpy_at_298_K_kJ_per_mol_guessed_as_2RT_less": {"rev-vdW-DF2": 116.3, "r²SCAN-D4": 107.7, "r²SCAN+rVV10": 124.9, "PBE0-D4": 95.6, "range": "29.3 kJ/mol, 26% of their mean size"}}], "parts_of_the_first_static_energy_kJ_per_mol": {"parting_the_rigid_molecules_in_rev-vdW-DF2": 125.7, "their_relaxing_in_the_gas_in_rev-vdW-DF2": -4.5, "the_D4_term_of_r²SCAN-D4": 67.2, "the_D4_term_of_PBE0-D4": 105.7}, "in_rev-vdW-DF2": {"mean_bonds_Å": {"measured": {"Zn–C": 2.041, "Zn–N": 2.322}, "relaxed_crystal": {"Zn–C": 2.034, "Zn–N": 2.372}, "gas": {"Zn–C": 2.015, "Zn–N": 2.476}}, "crystal": {"density_g_per_cm3": 1.203, "short_contacts_between_molecules_Å": {"H···H": 2.3, "C···H": 2.89, "C···C": 3.56}, "space_group": "C2/c", "hall_symbol": "-C 2yc", "cell_Å_and_degrees": [16.717, 9.069, 12.958, 90.0, 123.718, 90.0], "fractional_sites": "Zn 0.0000 0.1435 0.7500; N 0.1074 0.9407 0.8369; C 0.8777 0.4181 0.7625; C 0.0816 0.3064 0.9891; C 0.9014 0.2936 0.8551; C 0.1777 0.9619 0.9703; C 0.6586 0.4204 0.7754; C 0.0451 0.8132 0.8154; C 0.9949 0.2109 0.8960; H 0.8154 0.4841 0.7433; H 0.8616 0.3730 0.6739; H 0.9390 0.4943 0.7978; H 0.1512 0.2507 0.0261; H 0.0790 0.3380 0.0700; H 0.0841 0.4108 0.9471; H 0.8400 0.2160 0.8130; H 0.9056 0.3415 0.9372; H 0.1402 0.9805 0.0170; H 0.2228 0.0584 0.9851; H 0.2256 0.8646 0.0132; H 0.6078 0.4147 0.6742; H 0.7026 0.3182 0.8078; H 0.7068 0.5149 0.7975; H 0.0258 0.8184 0.8841; H 0.0850 0.7081 0.8323; H 0.9969 0.1096 0.9458"}, "gas": {"Zn(tmeda)(C4H9)2": {"search": "The learned potential OrbMol-v2 relaxed 32 shaken starts, with any groups turned, and no other isomer tried. DFT relaxed the shape that it has in the crystal's start, and the potential's lowest. They ended within 0.3 kJ/mol.", "ligand_atoms_at_bonding_distance": "Zn has 2 C and 2 N", "dipole_D": 5.22, "structure_Å": "Zn 0.235 -0.235 0.043; N -1.041 1.490 1.278; N -1.213 0.772 -1.695; C 2.967 -1.186 -1.623; C 0.811 -2.607 2.321; C 2.877 0.552 1.053; C -0.412 -3.028 -0.598; C 2.768 0.323 -1.451; C -0.637 -2.462 1.844; C -0.161 2.293 2.134; C -2.095 0.879 2.094; C -1.866 -0.258 -2.508; C -0.443 1.669 -2.563; C -1.611 2.329 0.213; C -2.219 1.515 -0.920; C 1.988 0.729 -0.188; C -0.792 -1.930 0.409; H 3.586 -1.414 -2.506; H 1.999 -1.700 -1.746; H 3.465 -1.631 -0.747; H 0.864 -3.053 3.328; H 1.315 -1.627 2.358; H 1.398 -3.250 1.645; H 2.393 0.910 1.977; H 3.836 1.104 0.953; H 3.137 -0.505 1.227; H 0.654 -3.301 -0.527; H -0.586 -2.723 -1.643; H -0.992 -3.959 -0.428; H 2.261 0.714 -2.351; H 3.768 0.809 -1.440; H -1.173 -1.806 2.552; H -1.133 -3.455 1.927; H 0.660 2.710 1.535; H 0.269 1.655 2.919; H -0.712 3.126 2.622; H -2.703 0.190 1.494; H -2.758 1.651 2.542; H -1.634 0.299 2.904; H -1.105 -0.816 -3.073; H -2.401 -0.962 -1.856; H -2.586 0.184 -3.230; H 0.139 2.384 -1.967; H -1.107 2.229 -3.256; H 0.265 1.076 -3.157; H -0.804 2.970 -0.176; H -2.388 3.010 0.628; H -2.936 0.785 -0.514; H -2.798 2.196 -1.585; H 1.769 1.814 -0.282; H -1.871 -1.712 0.263"}}}, "run_times": ["r²SCAN single point on a molecule, to choose its spin, in VASP (51 atoms): 84 s on 16 vCPUs (AMD EPYC).", "rev-vdW-DF2 relaxation of a crystal and its cell in VASP (102 atoms): 345 s on 16 vCPUs (AMD EPYC).", "single points on a crystal, up to r²SCAN+rVV10, in VASP (102 atoms): 946 s on 16 vCPUs (AMD EPYC).", "single points on a crystal, up to PBE0, in VASP (102 atoms): 28,316 s on 16 vCPUs (AMD EPYC).", "rev-vdW-DF2 single point on a molecule in its crystal's shape, in VASP (51 atoms): 129 s on 16 vCPUs (AMD EPYC).", "a search of a molecule's shapes, with the learned potential OrbMol-v2 (51 atoms): 159 s on 8 vCPUs (AMD EPYC).", "rev-vdW-DF2 relaxation of a molecule in VASP, 2 runs (51 atoms): 377 to 624 s each on 16 vCPUs (AMD EPYC, Intel Xeon).", "single points on a molecule, up to r²SCAN+rVV10, in VASP (51 atoms): 510 s on 16 vCPUs (AMD EPYC).", "single points on a molecule, up to PBE0, in VASP (51 atoms): 314 s on 16 vCPUs (AMD EPYC)."]}